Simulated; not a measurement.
{"formula": "Na4LiCe3S8", "space_group": "R-3m", "property": "band gap", "method": {"name": "HSE06, without phonons or spin–orbit coupling", "program": "The DFT code, with its own PAW data", "known_error": "We have no test on such magnets, and in our tests on 44 magnetic insulators of 3d metals HSE06 missed the measured gap by 0.7 eV on average."}, "notes": ["The remaining notes are on the crystal's structure and ground state.", "r²SCAN leaves the 4f electron of trivalent Ce at the Fermi level, which can make an insulator a metal. A partly filled 4f shell has several states in r²SCAN, and a calculation can end in one that is up to 0.1 eV per atom above the lowest.", "r²SCAN can give a metal moments that are too large, or that the real one lacks, and can choose the wrong order."], "caution": "The crystal's structure or ground state is in some doubt; see the notes after the results.", "structure": {"cell": {"a": 8.091, "c": 19.662}, "sites": [["Na", "3a", 0, 0, 0], ["Na", "9e", 0.5, 0, 0], ["Li", "3b", 0, 0, 0.5], ["Ce", "9d", 0.5, 0, 0.5], ["S", "6c", 0, 0, 0.2456], ["S", "18h", 0.1632, 0.8368, 0.0913]], "relaxed_in": "r²SCAN", "starting_structure": "a calculated one from the Alexandria database"}, "values": {"band_gap_eV": 1.1, "gap_type": null, "least_direct_gap_eV": null, "sizes_of_the_largest_moments_within_atomic_spheres_μB": {"Ce": 0.98}}, "ground_state": {"method": "r²SCAN", "program": "dft", "energy_above_hull_meV_per_atom": 20, "band_gap_eV": 0.0, "magnetic_order": "ferromagnetic", "kind_of_order_is_decided_in_this_method": false}, "notes_on_the_results": {"notes": ["By itself the majority spin has a gap of 1.10 eV, and the minority spin one of 1.91.", "The band edges were sought over the whole zone, but the least direct gap wasn't.", "HSE06's state is the lowest that the DFT code found in a search among other orbitals, spin states and valences, in the ground state's cell and magnetic order.", "It lies 24 meV per atom below the state that HSE06 reaches without a search, which has no gap.", "Atoms of Ce whose moments are alike in size in r²SCAN, at about 0.39 μB, have from 0.00 to 0.98 μB in it.", "Its electrons have less symmetry than the structure, which wasn't relaxed in that state.", "A distortion would probably widen the gap.", "The search can miss a lower state, and doesn't try orders of the charges or orbitals that need a larger cell.", "The gap is from a k-mesh of 50 points, and changes by under 1% on one of 147.", "The structure was relaxed as a metal's, since r²SCAN leaves it no gap.", "The remaining notes are on the crystal's structure and ground state.", "The magnetic order is undecided, since the lowest states are too close to rank with confidence.", "The ground state's Fermi level lies less than 0.1 eV above a gap of about 0.9 eV, with 1 electron between them for every 16 atoms, and less than 0.1 eV below a gap of about 0.4 eV, with 2 holes between them for every 16 atoms."]}, "run_times": {"this_property": ["HSE06 single point (16 atoms, 50 k-points, spin-polarised): 1.9 min on 16 vCPUs (Intel Xeon).", "HSE06 search for a lower state of the electrons (16 atoms, 50 k-points, spin-polarised): 35 min on 16 vCPUs (Intel Xeon).", "HSE06 single point with a search for the band edges (16 atoms, 50 k-points, spin-polarised): 1.8 min on 16 vCPUs (Intel Xeon).", "HSE06 single point with a search for the band edges, on a denser k-mesh (16 atoms, 147 k-points, spin-polarised): 3.5 min on 16 vCPUs (Intel Xeon).", "Together these used 11 vCPU-hours."]}}